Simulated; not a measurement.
{"material": "amorphous Y₂O₃ on Ge", "family": "amorphous insulators on silicon, germanium and other cubic channels", "design": {"channel": "Ge", "host": "Y", "guest": null, "share": 0.3, "nitrogen": 0}, "what": "one periodic stack of amorphous Y₂O₃ and Ge(001), with two interfaces", "formula": "Y48Ge88O88", "method": "A stack is periodic, with two abrupt interfaces on Ge(001), and has no native oxide, interlayer, hydrogen or fixed charge. The insulator has just enough extra anions to take the electrons of the faces' cut bonds. The insulator was melted and quenched between the faces by the learned potential PET-MAD, with every mass set to 25 u, under restraints that keep the channel whole, its back bonds free of anions, the anions apart and the film unpolarised. Then r²SCAN relaxed it for up to about eight steps at one k-point, with the channel's inner planes held, and lined up the two sides by the potentials at their atoms. The insulator's edges are medians over 6 cells of the glass alone, which PET-MAD quenched and r²SCAN relaxed. They are from PBE0 with 1/ε∞ of exact exchange, in one snapshot of PET-MAD's zero-point and 300 K vibrations. The channel's edges are HSE06's at r²SCAN's lattice, with the valence edge raised as spin–orbit coupling raises r²SCAN's. The code is our DFT code, but for the channel's lattice and spin–orbit shift and the glass's ε∞, which are VASP's.", "check_against_measurements": {"summary": "This method failed its check, against internal photoemission from one group on 12 channels and photoemission from seven groups on silicon. Between channels, a change in the insulator's conduction edge over the channel's valence edge was 0.68 eV off (root mean square), where 0.5 was allowed and predicting no change gives 0.70. A change of insulator was 0.69 eV off for electrons, against 0.64, and 0.87 for holes, against 0.92. Without silica, both were about twice as far off as predicting no change. Against internal photoemission, the conduction edges of insulators other than silica lay 0.5 eV too low on silicon, on average, and 0.5 eV too high on germanium. Barriers for holes were 0.7 eV too high on average, and Al₂O₃'s and HfO₂'s on silicon 0.9 to 2.3 eV too high. Nine of the alloy channels weren't compared, SiGe among them. The channel's gap, which the barrier for electrons subtracts, is unchecked, as are the density, the permittivity and the bonds.", "properties": {}}, "caveats": ["The potential feels no long-range field, and it sets where the ions near the interface end up, and so the interface's dipole. Melting eight pairs again in r²SCAN moved their mean barriers by up to 0.7 eV, and the standard errors leave that out.", "A stack has a gap if r²SCAN gives it over 0.3 eV at its one k-point. The others are averaged in, and the mean is unsound if they are the majority.", "By our own rule, a cell is partly crystallised if its cations' strongest Bragg peak is over half a perfect crystal's. Glassy ones have 0.15 to 0.4 of it, and some lie between.", "The hybrid's gaps of these glasses can miss those of real films by about 2 eV either way. Silica's is 9.9 eV against a measured 8.9 (Afanas'ev and Stesmans, 2000)."], "this_stack": {"electron_barrier_ev": 2.905, "hole_barrier_ev": 1.94, "r2scan_gap_at_one_k_point_ev": 0.588}, "mean_of_all_stacks": {"electron_barrier_ev": 2.409, "hole_barrier_ev": 2.436, "percent_with_a_gap": 90.0}, "partly_crystallised": false, "strongest_bragg_peak_of_the_cations": 0.366, "mean_atom_of_the_channel_faces": {"bonds_to_insulator_anions": 1.938, "bonds_to_insulator_cations": 0.0, "bonds_along_the_face": 0.125, "share_with_under_four_bonds": 0.0}, "largest_force_left_ev_angstrom": 0.13, "quench_ps": 14.1, "structure_from_learned_potential": {"lattice_angstrom": [[11.361, 0.0, 0.0], [0.0, 11.361, 0.0], [0.0, 0.0, 32.979]], "sites_fractional": [["Ge", 0.9621, 0.9865, 0.4328], ["Ge", 0.2635, 0.2615, 0.4282], ["Ge", 0.0127, 0.528, 0.4288], ["Ge", 0.2314, 0.7185, 0.4467], ["Ge", 0.5399, 0.0309, 0.4345], ["Ge", 0.6954, 0.2091, 0.4353], ["Ge", 0.4851, 0.4742, 0.4287], ["Ge", 0.7682, 0.763, 0.4304], ["Ge", 0.1273, 0.3822, 0.3872], ["Ge", 0.3807, 0.1174, 0.3895], ["Ge", 0.1212, 0.8676, 0.3941], ["Ge", 0.3703, 0.6294, 0.3916], ["Ge", 0.6219, 0.3616, 0.3863], ["Ge", 0.8588, 0.129, 0.3898], ["Ge", 0.6257, 0.8784, 0.3889], ["Ge", 0.8764, 0.6313, 0.3843], ["Ge", 0.9962, 0.2509, 0.3473], ["Ge", 0.2449, 0.9943, 0.3481], ["Ge", 0.0042, 0.7559, 0.3441], ["Ge", 0.2528, 0.5051, 0.3448], ["Ge", 0.4951, 0.2448, 0.3434], ["Ge", 0.7491, 0.9999, 0.3442], ["Ge", 0.4976, 0.7512, 0.347], ["Ge", 0.7478, 0.4968, 0.3457], ["Ge", 0.125, 0.125, 0.3014], ["Ge", 0.375, 0.375, 0.3014], ["Ge", 0.125, 0.625, 0.3014], ["Ge", 0.375, 0.875, 0.3014], ["Ge", 0.625, 0.125, 0.3014], ["Ge", 0.875, 0.375, 0.3014], ["Ge", 0.625, 0.625, 0.3014], ["Ge", 0.875, 0.875, 0.3014], ["Ge", 0.0, 0.0, 0.2584], ["Ge", 0.25, 0.25, 0.2584], ["Ge", 0.0, 0.5, 0.2584], ["Ge", 0.25, 0.75, 0.2584], ["Ge", 0.5, 0.0, 0.2584], ["Ge", 0.75, 0.25, 0.2584], ["Ge", 0.5, 0.5, 0.2584], ["Ge", 0.75, 0.75, 0.2584], ["Ge", 0.125, 0.375, 0.2153], ["Ge", 0.375, 0.125, 0.2153], ["Ge", 0.125, 0.875, 0.2153], ["Ge", 0.375, 0.625, 0.2153], ["Ge", 0.625, 0.375, 0.2153], ["Ge", 0.875, 0.125, 0.2153], ["Ge", 0.625, 0.875, 0.2153], ["Ge", 0.875, 0.625, 0.2153], ["Ge", 0.0, 0.25, 0.1722], ["Ge", 0.25, 0.0, 0.1722], ["Ge", 0.0, 0.75, 0.1722], ["Ge", 0.25, 0.5, 0.1722], ["Ge", 0.5, 0.25, 0.1722], ["Ge", 0.75, 0.0, 0.1722], ["Ge", 0.5, 0.75, 0.1722], ["Ge", 0.75, 0.5, 0.1722], ["Ge", 0.125, 0.125, 0.1292], ["Ge", 0.375, 0.375, 0.1292], ["Ge", 0.125, 0.625, 0.1292], ["Ge", 0.375, 0.875, 0.1292], ["Ge", 0.625, 0.125, 0.1292], ["Ge", 0.875, 0.375, 0.1292], ["Ge", 0.625, 0.625, 0.1292], ["Ge", 0.875, 0.875, 0.1292], ["Ge", 0.005, 0.9974, 0.0838], ["Ge", 0.2556, 0.2475, 0.0855], ["Ge", 0.0022, 0.4991, 0.0871], ["Ge", 0.2561, 0.7451, 0.0829], ["Ge", 0.5082, 0.9938, 0.0876], ["Ge", 0.7588, 0.2453, 0.0867], ["Ge", 0.5056, 0.4968, 0.0825], ["Ge", 0.7558, 0.7452, 0.084], ["Ge", 0.1308, 0.3785, 0.045], ["Ge", 0.3901, 0.1213, 0.0457], ["Ge", 0.1267, 0.8694, 0.0392], ["Ge", 0.39, 0.6263, 0.0361], ["Ge", 0.6396, 0.3648, 0.0422], ["Ge", 0.8941, 0.1374, 0.0414], ["Ge", 0.6381, 0.88, 0.0426], ["Ge", 0.8867, 0.6207, 0.041], ["Ge", 0.0072, 0.2773, 0.9955], ["Ge", 0.2781, 0.9856, 0.0041], ["Ge", 0.0249, 0.7235, 0.9938], ["Ge", 0.2375, 0.509, 0.9989], ["Ge", 0.5384, 0.2149, 0.0006], ["Ge", 0.7581, 0.0212, 0.0025], ["Ge", 0.5034, 0.783, 0.9937], ["Ge", 0.784, 0.471, 0.9999], ["Y", 0.4704, 0.9896, 0.737], ["Y", 0.7114, 0.8716, 0.5242], ["O", 0.3806, 0.7679, 0.8773], ["O", 0.772, 0.8622, 0.5849], ["O", 0.4216, 0.8048, 0.6351], ["O", 0.2579, 0.0618, 0.9587], ["Y", 0.5756, 0.4146, 0.9143], ["Y", 0.1002, 0.7819, 0.6845], ["O", 0.0153, 0.6061, 0.6933], ["Y", 0.5577, 0.6883, 0.8798], ["Y", 0.9174, 0.0963, 0.8252], ["O", 0.0802, 0.9952, 0.8475], ["Y", 0.7455, 0.4826, 0.4918], ["Y", 0.2151, 0.2818, 0.5901], ["O", 0.7616, 0.4218, 0.6317], ["O", 0.2424, 0.1207, 0.6294], ["O", 0.9574, 0.7503, 0.8576], ["O", 0.8512, 0.8837, 0.453], ["O", 0.5698, 0.1137, 0.777], ["Y", 0.1938, 0.1695, 0.8348], ["O", 0.6078, 0.251, 0.5825], ["O", 0.089, 0.178, 0.5502], ["Y", 0.5945, 0.6132, 0.7717], ["Y", 0.4901, 0.1111, 0.5473], ["Y", 0.8885, 0.2867, 0.6619], ["O", 0.0791, 0.1348, 0.7789], ["O", 0.3139, 0.6412, 0.4858], ["O", 0.2187, 0.844, 0.4801], ["Y", 0.835, 0.6233, 0.9083], ["O", 0.6817, 0.0582, 0.5307], ["Y", 0.4786, 0.1357, 0.8375], ["Y", 0.366, 0.4329, 0.8426], ["O", 0.6511, 0.4247, 0.7818], ["Y", 0.3932, 0.8103, 0.519], ["Y", 0.1431, 0.463, 0.673], ["O", 0.5523, 0.8248, 0.5539], ["O", 0.8272, 0.9649, 0.9597], ["O", 0.5125, 0.3083, 0.8663], ["O", 0.7938, 0.1488, 0.6269], ["Y", 0.2932, 0.24, 0.9333], ["O", 0.9825, 0.4717, 0.7844], ["Y", 0.9561, 0.844, 0.6019], ["O", 0.7169, 0.5218, 0.9553], ["O", 0.5406, 0.559, 0.6359], ["O", 0.5809, 0.2866, 0.6966], ["O", 0.1618, 0.4335, 0.5333], ["Y", 0.1313, 0.9329, 0.7833], ["Y", 0.327, 0.6135, 0.7351], ["O", 0.8076, 0.6343, 0.7965], ["O", 0.7311, 0.7704, 0.8889], ["Y", 0.3007, 0.933, 0.6086], ["O", 0.4387, 0.789, 0.7472], ["Y", 0.263, 0.6454, 0.9127], ["O", 0.7278, 0.6936, 0.4755], ["Y", 0.0108, 0.888, 0.8984], ["O", 0.5302, 0.9959, 0.8822], ["Y", 0.6975, 0.2516, 0.7517], ["O", 0.247, 0.6442, 0.6767], ["O", 0.723, 0.2827, 0.4804], ["Y", 0.5923, 0.4525, 0.5852], ["O", 0.8818, 0.3496, 0.5419], ["O", 0.1817, 0.7383, 0.7884], ["O", 0.6848, 0.5267, 0.8737], ["O", 0.3704, 0.2692, 0.5472], ["O", 0.2377, 0.3221, 0.8775], ["Y", 0.1848, 0.1131, 0.691], ["O", 0.1326, 0.8726, 0.6303], ["O", 0.9519, 0.7391, 0.9474], ["O", 0.502, 0.9647, 0.4807], ["O", 0.0894, 0.2561, 0.9511], ["Y", 0.3772, 0.7891, 0.8097], ["O", 0.2737, 0.4354, 0.627], ["O", 0.6278, 0.9902, 0.6903], ["O", 0.3491, 0.2724, 0.8022], ["Y", 0.0657, 0.3791, 0.8956], ["O", 0.6392, 0.1078, 0.9781], ["Y", 0.1471, 0.0252, 0.5157], ["O", 0.1514, 0.9398, 0.7189], ["O", 0.8473, 0.1559, 0.7187], ["O", 0.2595, 0.4471, 0.951], ["Y", 0.6097, 0.1532, 0.6467], ["O", 0.5603, 0.7846, 0.9443], ["Y", 0.9882, 0.2925, 0.7552], ["Y", 0.8772, 0.5732, 0.7341], ["Y", 0.0421, 0.311, 0.5063], ["Y", 0.8199, 0.9684, 0.7129], ["O", 0.4399, 0.537, 0.8995], ["Y", 0.6369, 0.4808, 0.684], ["Y", 0.1218, 0.7034, 0.5342], ["O", 0.3236, 0.9796, 0.8], ["O", 0.0507, 0.8801, 0.5443], ["Y", 0.5928, 0.8576, 0.6188], ["O", 0.2482, 0.432, 0.7308], ["O", 0.3278, 0.9874, 0.5442], ["O", 0.4073, 0.5873, 0.8035], ["O", 0.0705, 0.2712, 0.6957], ["O", 0.9918, 0.6619, 0.5809], ["O", 0.0192, 0.3817, 0.6242], ["O", 0.3205, 0.109, 0.8815], ["Y", 0.7802, 0.1921, 0.561], ["O", 0.9166, 0.8601, 0.6724], ["O", 0.1846, 0.548, 0.8652], ["Y", 0.3483, 0.4436, 0.5149], ["O", 0.5903, 0.764, 0.8188], ["O", 0.8999, 0.3822, 0.9761], ["O", 0.4811, 0.5084, 0.7258], ["O", 0.2776, 0.7451, 0.5677], ["O", 0.5078, 0.0298, 0.6086], ["O", 0.9361, 0.5023, 0.8721], ["Y", 0.3617, 0.6183, 0.6179], ["Y", 0.4003, 0.3204, 0.7376], ["O", 0.1463, 0.6284, 0.9777], ["O", 0.0212, 0.2396, 0.8567], ["Y", 0.055, 0.6163, 0.8235], ["O", 0.7307, 0.5351, 0.5516], ["O", 0.1956, 0.2123, 0.4717], ["O", 0.4764, 0.2832, 0.9577], ["O", 0.8825, 0.9315, 0.7783], ["O", 0.8322, 0.3923, 0.7171], ["O", 0.9332, 0.4539, 0.4662], ["O", 0.1832, 0.8271, 0.9159], ["O", 0.8335, 0.258, 0.8001], ["O", 0.3661, 0.3751, 0.4457], ["O", 0.3809, 0.881, 0.9812], ["Y", 0.8015, 0.4456, 0.8232], ["Y", 0.8977, 0.4919, 0.5882], ["O", 0.3605, 0.1361, 0.715], ["Y", 0.7911, 0.8118, 0.8237], ["O", 0.7041, 0.6316, 0.7169], ["Y", 0.35, 0.9383, 0.9097], ["O", 0.4362, 0.5345, 0.561], ["O", 0.5486, 0.4911, 0.4763], ["Y", 0.6888, 0.9443, 0.9125], ["O", 0.825, 0.9809, 0.8674], ["O", 0.9965, 0.0694, 0.475], ["O", 0.0917, 0.6397, 0.4574]]}, "structure_after_r2scan": {"lattice_angstrom": [[11.361, 0.0, 0.0], [0.0, 11.361, 0.0], [0.0, 0.0, 32.979]], "sites_fractional": [["Ge", 0.9566, 0.9868, 0.4322], ["Ge", 0.2575, 0.2637, 0.4295], ["Ge", 0.0071, 0.5239, 0.4279], ["Ge", 0.2227, 0.7141, 0.4486], ["Ge", 0.5331, 0.0198, 0.4343], ["Ge", 0.6869, 0.2019, 0.4376], ["Ge", 0.4814, 0.4698, 0.4311], ["Ge", 0.7664, 0.7616, 0.4314], ["Ge", 0.1248, 0.3812, 0.3875], ["Ge", 0.377, 0.1194, 0.3915], ["Ge", 0.1172, 0.8738, 0.3916], ["Ge", 0.3685, 0.6279, 0.3907], ["Ge", 0.6222, 0.36, 0.3866], ["Ge", 0.8547, 0.1321, 0.3878], ["Ge", 0.626, 0.8748, 0.3891], ["Ge", 0.8736, 0.6311, 0.3848], ["Ge", 0.9967, 0.2508, 0.3464], ["Ge", 0.2473, 0.9967, 0.3475], ["Ge", 0.0026, 0.7537, 0.3439], ["Ge", 0.2507, 0.5026, 0.3446], ["Ge", 0.4936, 0.2435, 0.344], ["Ge", 0.7474, 0.9974, 0.3439], ["Ge", 0.4975, 0.7508, 0.3465], ["Ge", 0.7468, 0.4967, 0.3455], ["Ge", 0.125, 0.125, 0.3014], ["Ge", 0.375, 0.375, 0.3014], ["Ge", 0.125, 0.625, 0.3014], ["Ge", 0.375, 0.875, 0.3014], ["Ge", 0.625, 0.125, 0.3014], ["Ge", 0.875, 0.375, 0.3014], ["Ge", 0.625, 0.625, 0.3014], ["Ge", 0.875, 0.875, 0.3014], ["Ge", 0.0, 0.0, 0.2584], ["Ge", 0.25, 0.25, 0.2584], ["Ge", 0.0, 0.5, 0.2584], ["Ge", 0.25, 0.75, 0.2584], ["Ge", 0.5, 0.0, 0.2584], ["Ge", 0.75, 0.25, 0.2584], ["Ge", 0.5, 0.5, 0.2584], ["Ge", 0.75, 0.75, 0.2584], ["Ge", 0.125, 0.375, 0.2153], ["Ge", 0.375, 0.125, 0.2153], ["Ge", 0.125, 0.875, 0.2153], ["Ge", 0.375, 0.625, 0.2153], ["Ge", 0.625, 0.375, 0.2153], ["Ge", 0.875, 0.125, 0.2153], ["Ge", 0.625, 0.875, 0.2153], ["Ge", 0.875, 0.625, 0.2153], ["Ge", 0.0, 0.25, 0.1722], ["Ge", 0.25, 0.0, 0.1722], ["Ge", 0.0, 0.75, 0.1722], ["Ge", 0.25, 0.5, 0.1722], ["Ge", 0.5, 0.25, 0.1722], ["Ge", 0.75, 0.0, 0.1722], ["Ge", 0.5, 0.75, 0.1722], ["Ge", 0.75, 0.5, 0.1722], ["Ge", 0.125, 0.125, 0.1292], ["Ge", 0.375, 0.375, 0.1292], ["Ge", 0.125, 0.625, 0.1292], ["Ge", 0.375, 0.875, 0.1292], ["Ge", 0.625, 0.125, 0.1292], ["Ge", 0.875, 0.375, 0.1292], ["Ge", 0.625, 0.625, 0.1292], ["Ge", 0.875, 0.875, 0.1292], ["Ge", 0.0039, 0.9979, 0.0842], ["Ge", 0.254, 0.2482, 0.0866], ["Ge", 0.0004, 0.5002, 0.0875], ["Ge", 0.2539, 0.7463, 0.0829], ["Ge", 0.5062, 0.9945, 0.0882], ["Ge", 0.7579, 0.2461, 0.0872], ["Ge", 0.504, 0.4987, 0.0833], ["Ge", 0.7539, 0.746, 0.0847], ["Ge", 0.1291, 0.3786, 0.0462], ["Ge", 0.3857, 0.122, 0.0467], ["Ge", 0.1237, 0.8702, 0.0386], ["Ge", 0.3865, 0.626, 0.0363], ["Ge", 0.6364, 0.3663, 0.0434], ["Ge", 0.8901, 0.1358, 0.0417], ["Ge", 0.6336, 0.8788, 0.0432], ["Ge", 0.8828, 0.6211, 0.0413], ["Ge", 0.0046, 0.2787, 0.9974], ["Ge", 0.2761, 0.9869, 0.0046], ["Ge", 0.0202, 0.7225, 0.9941], ["Ge", 0.2332, 0.509, 0.0001], ["Ge", 0.5318, 0.2186, 0.0029], ["Ge", 0.7487, 0.0226, 0.004], ["Ge", 0.4978, 0.7827, 0.995], ["Ge", 0.7799, 0.4708, 0.0006], ["Y", 0.4549, 0.9849, 0.737], ["Y", 0.6897, 0.8722, 0.5266], ["O", 0.3754, 0.7634, 0.8782], ["O", 0.7524, 0.8657, 0.5872], ["O", 0.4035, 0.8058, 0.636], ["O", 0.2566, 0.0616, 0.9589], ["Y", 0.5689, 0.4096, 0.9152], ["Y", 0.0883, 0.7781, 0.6848], ["O", 0.0015, 0.6017, 0.6932], ["Y", 0.5513, 0.6815, 0.8811], ["Y", 0.909, 0.0858, 0.8234], ["O", 0.0753, 0.9873, 0.8456], ["Y", 0.744, 0.4817, 0.4943], ["Y", 0.1928, 0.2821, 0.5919], ["O", 0.7467, 0.4177, 0.6319], ["O", 0.2223, 0.1185, 0.6288], ["O", 0.9494, 0.7416, 0.8578], ["O", 0.8511, 0.8838, 0.4517], ["O", 0.557, 0.1096, 0.776], ["Y", 0.1815, 0.168, 0.8356], ["O", 0.5908, 0.2537, 0.5827], ["O", 0.069, 0.1794, 0.5501], ["Y", 0.5865, 0.6015, 0.7731], ["Y", 0.4708, 0.1155, 0.5501], ["Y", 0.8759, 0.282, 0.6616], ["O", 0.0721, 0.1291, 0.7786], ["O", 0.3126, 0.6385, 0.4842], ["O", 0.201, 0.8378, 0.4813], ["Y", 0.83, 0.6189, 0.9082], ["O", 0.6607, 0.0601, 0.5315], ["Y", 0.4672, 0.1291, 0.8371], ["Y", 0.3566, 0.4278, 0.8439], ["O", 0.6446, 0.4164, 0.7836], ["Y", 0.3796, 0.8082, 0.52], ["Y", 0.1299, 0.4607, 0.6738], ["O", 0.533, 0.8271, 0.5565], ["O", 0.8136, 0.9649, 0.961], ["O", 0.4973, 0.2999, 0.8696], ["O", 0.7798, 0.1499, 0.6247], ["Y", 0.291, 0.2383, 0.9328], ["O", 0.9738, 0.4651, 0.7846], ["Y", 0.9366, 0.8462, 0.6037], ["O", 0.7139, 0.5162, 0.9553], ["O", 0.523, 0.5555, 0.6366], ["O", 0.5691, 0.2823, 0.6973], ["O", 0.1423, 0.4392, 0.5334], ["Y", 0.1391, 0.9284, 0.7832], ["Y", 0.3176, 0.6087, 0.7357], ["O", 0.7992, 0.6264, 0.7972], ["O", 0.7238, 0.7652, 0.8894], ["Y", 0.2832, 0.9312, 0.6083], ["O", 0.4307, 0.7822, 0.7474], ["Y", 0.2572, 0.6414, 0.9132], ["O", 0.728, 0.6959, 0.4773], ["Y", 0.0063, 0.8817, 0.8965], ["O", 0.5235, 0.9927, 0.8831], ["Y", 0.6874, 0.2466, 0.7519], ["O", 0.2344, 0.6401, 0.6777], ["O", 0.7221, 0.2769, 0.4813], ["Y", 0.5763, 0.4553, 0.5851], ["O", 0.8643, 0.3574, 0.5408], ["O", 0.1763, 0.7324, 0.7885], ["O", 0.6788, 0.52, 0.8744], ["O", 0.3501, 0.2712, 0.549], ["O", 0.2265, 0.3182, 0.8782], ["Y", 0.1709, 0.1083, 0.6909], ["O", 0.117, 0.8682, 0.6304], ["O", 0.9473, 0.7365, 0.9477], ["O", 0.4978, 0.9449, 0.4789], ["O", 0.0851, 0.2542, 0.953], ["Y", 0.3771, 0.7803, 0.8104], ["O", 0.2567, 0.4361, 0.6265], ["O", 0.6132, 0.9834, 0.6874], ["O", 0.34, 0.2674, 0.8034], ["Y", 0.0546, 0.3717, 0.8968], ["O", 0.6314, 0.1121, 0.9811], ["Y", 0.1312, 0.0262, 0.5176], ["O", 0.1481, 0.9335, 0.7187], ["O", 0.8325, 0.1498, 0.7169], ["O", 0.2554, 0.4454, 0.9526], ["Y", 0.5975, 0.1544, 0.6467], ["O", 0.5542, 0.7764, 0.9459], ["Y", 0.9786, 0.2872, 0.7548], ["Y", 0.8656, 0.5657, 0.7345], ["Y", 0.0272, 0.3134, 0.5062], ["Y", 0.8017, 0.9634, 0.713], ["O", 0.4328, 0.5315, 0.9003], ["Y", 0.6218, 0.4762, 0.6839], ["Y", 0.1015, 0.7062, 0.5359], ["O", 0.3266, 0.9731, 0.7988], ["O", 0.0321, 0.8832, 0.5454], ["Y", 0.575, 0.8639, 0.6224], ["O", 0.237, 0.4266, 0.7307], ["O", 0.3128, 0.9872, 0.5435], ["O", 0.3991, 0.5807, 0.8045], ["O", 0.0575, 0.2668, 0.6948], ["O", 0.9726, 0.6648, 0.582], ["O", 0.006, 0.3784, 0.6236], ["O", 0.31, 0.1028, 0.8807], ["Y", 0.7618, 0.1961, 0.56], ["O", 0.9048, 0.8586, 0.6734], ["O", 0.178, 0.5441, 0.866], ["Y", 0.328, 0.4427, 0.517], ["O", 0.5822, 0.754, 0.8198], ["O", 0.8968, 0.382, 0.978], ["O", 0.4708, 0.5, 0.7275], ["O", 0.2601, 0.745, 0.5678], ["O", 0.4877, 0.0342, 0.6103], ["O", 0.9297, 0.4963, 0.8724], ["Y", 0.3458, 0.6184, 0.6184], ["Y", 0.3883, 0.3139, 0.7385], ["O", 0.1413, 0.6273, 0.9791], ["O", 0.0093, 0.2321, 0.858], ["Y", 0.0488, 0.6097, 0.8234], ["O", 0.7179, 0.5399, 0.5532], ["O", 0.1864, 0.2202, 0.4731], ["O", 0.4699, 0.2837, 0.9596], ["O", 0.8574, 0.93, 0.7784], ["O", 0.8227, 0.3853, 0.7176], ["O", 0.9252, 0.4511, 0.4649], ["O", 0.1782, 0.8234, 0.9165], ["O", 0.8264, 0.2496, 0.7995], ["O", 0.3604, 0.3765, 0.448], ["O", 0.3779, 0.8818, 0.9821], ["Y", 0.7971, 0.4375, 0.8238], ["Y", 0.8829, 0.4926, 0.5897], ["O", 0.346, 0.1323, 0.7151], ["Y", 0.7815, 0.8037, 0.8237], ["O", 0.6924, 0.6225, 0.7178], ["Y", 0.343, 0.9349, 0.9099], ["O", 0.4207, 0.5376, 0.5607], ["O", 0.5501, 0.4858, 0.4774], ["Y", 0.6839, 0.9392, 0.9122], ["O", 0.8238, 0.9724, 0.8683], ["O", 0.9915, 0.0719, 0.4733], ["O", 0.0852, 0.635, 0.4569]]}, "definitions": "The barrier for holes is the channel's valence edge less the insulator's, and that for electrons is the insulator's conduction edge less the channel's. By our own rule, the glass's valence edge passes over one filled level for every 20 anions, which in oxides usually puts it 0.2 to 0.7 eV under the highest, and with nitrogen can put it further. Its conduction edge passes over up to as many empty levels that are spread over fewer than ten atoms.", "run_times": ["r²SCAN and HSE06 on the channel's crystal in our DFT code (8 atoms): 44 s on 16 vCPUs (Intel Xeon).", "melt, quench and vibrations of the glass with PET-MAD, 6 runs (100 atoms): 794 to 1,457 s each on 4 vCPUs (AMD EPYC, Intel Xeon).", "r²SCAN relaxation of the glass in our DFT code, 6 runs (100 atoms): 71 to 793 s each on 16 vCPUs (AMD EPYC, Intel Xeon).", "levels of the glass in our DFT code, once with HSE06 and twice with dielectric-dependent PBE0, 6 runs (100 atoms): 268 to 374 s each on 16 vCPUs (AMD EPYC, Intel Xeon).", "melt and quench of the insulator on the channel with PET-MAD, 10 runs (224 atoms): 803 to 1,233 s each on 16 vCPUs (AMD EPYC, Intel Xeon).", "r²SCAN relaxation of the stack in our DFT code, 10 runs (224 atoms): 229 to 606 s each on 16 vCPUs (AMD EPYC, Intel Xeon)."]}